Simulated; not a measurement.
{"formula": "Zr3NbCu2", "space_group": "P4/mmm", "property": "electric field gradients and quadrupole couplings", "method": {"name": "r²SCAN", "program": "dft", "known_error": "In our tests on 74 crystals, none a known magnet or with a U, 83 quadrupole couplings lay typically 10% from the measured ones, but small ones can be far off, and in four salts with nearly degenerate d orbitals Fe's Mössbauer splittings were mostly 1.6 to 3 times too large."}, "notes": ["The gradients are for atoms at rest. Vzz is the tensor's principal value of largest size. A coupling is the size of eQVzz/h, for the isotope's tabulated quadrupole moment Q (Stone, IAEA, INDC(NDS)-0833, 2021). A site's number counts its element's sites in the structure's order.", "The gradients are those of the magnetic state, whose order, uneven filling of the orbitals or slight distortion can give a site a gradient or an asymmetry that the structure's symmetry forbids. Where it makes a site's atoms differ, the largest is given. An NQR line leaves out the hyperfine field of that order, which would split it.", "The remaining notes are on the crystal's structure and ground state.", "r²SCAN can give a metal moments that are too large, or that the real one lacks, and can choose the wrong order."], "caution": "Some of these results are doubtful; see the notes after them.", "structure": {"cell": {"a": 3.294, "c": 10.177}, "sites": [["Zr", "1a", 0, 0, 0], ["Zr", "2g", 0, 0, 0.3234], ["Nb", "1d", 0.5, 0.5, 0.5], ["Cu", "2h", 0.5, 0.5, 0.1662]], "relaxed_in": "r²SCAN", "starting_structure": "a calculated one from the Alexandria database"}, "values": {"sites": {"Zr1": {"Vzz_1e21_V_per_m2": 1.77, "asymmetry": 0.0, "isotope": "91Zr", "quadrupole_coupling_size_MHz": 7.54, "highest_NQR_line_MHz": 2.26}, "Zr2": {"Vzz_1e21_V_per_m2": 1.8, "asymmetry": 0.0, "isotope": "91Zr", "quadrupole_coupling_size_MHz": 7.66, "highest_NQR_line_MHz": 2.3}, "Nb": {"Vzz_1e21_V_per_m2": 6.28, "asymmetry": 0.0, "isotope": "93Nb", "quadrupole_coupling_size_MHz": 48.6, "highest_NQR_line_MHz": 8.1}, "Cu": {"Vzz_1e21_V_per_m2": -1.75, "asymmetry": 0.0, "Vzz_axis": "along c", "isotope": "63Cu", "quadrupole_coupling_size_MHz": 9.29, "highest_NQR_line_MHz": 4.64}}}, "ground_state": {"method": "r²SCAN", "program": "dft", "energy_above_hull_meV_per_atom": 88, "magnetic_order": "antiferromagnetic", "kind_of_order_is_decided_in_this_method": false}, "notes_on_the_results": {"notes": ["By Löwdin's projections, Cu's d orbitals hold 9.66 electrons, and dxy + dx²−y² − (dxz + dyz)/2 − dz² is 0.00, with z along the axis of Vzz. These counts move charge from anions to cations, so they compare only between sites with like neighbours, and to about 0.03 electron. A positive imbalance makes Vzz more positive, but uneven p orbitals, which aren't counted, often outweigh it.", "At Zr1, Zr2 and Nb, a coarser mesh of k-points may change the gradient by up to a quarter, or by 0.04 × 10²¹ V/m² where it is small.", "The remaining notes are on the crystal's structure and ground state.", "The magnetic order is undecided, since the lowest states are too close to rank with confidence."]}, "run_times": {"this_property": ["r²SCAN single point with electric field gradients, 2 runs (12 atoms, spin-polarised): 28 s (484 k-points) and 30 s (900 k-points) on 16 vCPUs.", "r²SCAN single point (12 atoms, 484 k-points, spin-polarised): 24 s on 16 vCPUs (AMD EPYC).", "Together these used 22 vCPU-minutes."]}}